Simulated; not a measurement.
{"formula": "Eu6PoO12", "space_group": "R-3", "property": "relaxed structure and formation energy", "method": {"name": "r²SCAN", "program": "our DFT code", "known_error": "On oxides and halides in our tests, it missed measured formation enthalpies by 0.07 eV per atom and volumes by 1% on average."}, "notes": ["DFT took every step of the relaxation. No distortion of lower symmetry was looked for, except any that an order of spins or orbitals brings, so the crystal may be unstable against one.", "The values with spin–orbit coupling rest on a further run, with no atom moved and the spins started along c. All the others leave it out. In our tests on six compounds, our DFT code and VASP differed by 0.01 eV per atom on average in the coupling's effect on the formation energy.", "The hull is built from a list of measured and predicted phases of these elements, in the same method. Most of those were relaxed by a learned potential and then loosely by DFT, which in a few left the potential's cell as it was.", "Without spin–orbit coupling, which lowers free atoms of Tl, Pb, Bi and Po, the cohesive energy is too high.", "The density takes Po's mass number as 209.", "A label such as O1 counts that element's sites, in the structure's order.", "Our list of phases has no other structure of this formula, so none was compared.", "Nearly all the compounds of Po from which the hull is built are copies of like elements' compounds, so a missing competing phase is likelier than usual.", "r²SCAN puts Eu's filled 4f levels too high, which narrows the gap of a compound of divalent Eu or closes it, and its volume can be 5% too small. It also binds trivalent Eu too weakly, by about 0.6 eV for each Eu atom beyond its usual error, in our test against measurement.", "Polonium has no stable isotope, so this crystal is radioactive.", "Beside the open 4f shell of trivalent Ce, Eu or Yb, the gap in r²SCAN usually opens at the 4f levels, and was 4 to 8 times too narrow in our tests on five oxides.", "r²SCAN can choose the wrong magnetic order, or give one to a crystal that really has none."], "caution": "Some of these results are doubtful; see the notes after them.", "values": {"formation_energy_eV_per_atom": -2.736, "energy_above_hull_meV_per_atom": 0, "cohesive_energy_eV_per_atom": 5.33, "band_gap_eV": 0.17, "gap_is_direct": true, "least_direct_gap_eV": 0.17, "density_g_per_cm3": 7.78, "volume_Å3_per_atom": 14.74, "magnetic_order": "ferromagnetic", "kind_of_order_is_decided_in_this_method": true, "net_moment_μB_per_formula_unit": 36.0, "formation_energy_with_spin_orbit_eV_per_atom": -2.721, "band_gap_with_spin_orbit_eV": 0.17, "dimensions_of_bonding": 3, "is_polar": false, "nearest_neighbours_Å": {"Po–O": 2.06, "Eu–O": 2.24}, "neighbours": {"Eu": "7 O at 2.24 to 2.65 Å", "Po": "6 O at 2.06 Å [PoO₆ octahedron, angles 84 to 96°]", "O1": "4 Eu at 2.24 to 2.39 Å", "O2": "1 Po at 2.06 Å and 3 Eu (1 at 2.41, 1 at 2.48 and 1 at 2.65 Å)"}, "shortest_distances_of_other_pairs_Å": {"Eu–Po": 3.68, "Eu–Eu": 3.69}, "lowest_mixture_of_other_formulas": [{"formula": "Eu2O3", "space_group": "Ia-3", "share_of_atoms": 0.474, "formation_energy_eV_per_atom": -3.137}, {"formula": "EuO2", "space_group": "C2/m", "share_of_atoms": 0.316, "formation_energy_eV_per_atom": -2.653, "structure_is_by_analogy": true}, {"formula": "Eu2Po5O13", "space_group": "P-1", "share_of_atoms": 0.21, "formation_energy_eV_per_atom": -1.613, "structure_is_by_analogy": true}], "energy_above_that_mixture_meV_per_atom": -73}, "structure": {"cell": {"a": 10.035, "c": 9.635}, "sites": [["Eu", "18f", 0.0438, 0.2544, 0.6477], ["Po", "3a", 0, 0, 0], ["O", "18f", 0.0315, 0.2246, 0.4009], ["O", "18f", 0.0453, 0.1937, 0.8893]], "relaxed_in": "r²SCAN", "before_relaxation": {"source": "a guess, made by putting other elements into another crystal's structure, with its cell estimated from like compounds, by learned potentials and a fit to DFT's volumes", "space_group": "R-3", "cell": {"a": 10.077, "c": 9.586}, "sites": [["Eu", "18f", 0.0455, 0.2545, 0.6497], ["Po", "3a", 0, 0, 0], ["O", "18f", 0.0334, 0.2264, 0.402], ["O", "18f", 0.0429, 0.1824, 0.8913]]}}, "notes_on_the_results": {"notes": ["Through its 7 O, Eu shares edges with 8 Eu and 1 Po, and corners with 2 Eu and 1 Po. Through its 6 O, Po shares edges with 6 Eu, and corners with 6 Eu.", "The formation energy is relative to distorted bcc Eu (antiferromagnetic in r²SCAN), simple cubic Po and O₂ molecules.", "The relaxed crystal is itself among the listed phases, one built by analogy with a form of Y₆TeO₁₂.", "Its Eu has a moment of about 6 μB, which marks it as trivalent, or nearly so. The real trivalent ion has no moment in its ground state, since its orbital moment, which is left out here, cancels its spin. r²SCAN also puts its one empty majority-spin 4f level at or just above the Fermi level, which closes any real gap or makes it far too narrow.", "The band gap is direct, at Γ. Both edges of the gap belong to the majority spin.", "Spin–orbit coupling changes the gap by at most a third, and on average narrows the direct gaps by under a third of the least one, so the bands are taken not to be inverted by it."]}, "run_times": {"relaxation_and_ground_state": ["Our DFT code, r²SCAN single point, 4 runs (19 atoms, spin-polarised): from 69 s to 2.5 min (both of those: 54 k-points, light settings) on 4 vCPUs (Intel Xeon), summing to 7.2 min.", "Our DFT code, r²SCAN single point, 12 runs (spin-polarised): from 24 s (38 atoms, 3×3×3 k-mesh, light settings) to 11 min (76 atoms, 48 k-points) on 16 vCPUs, summing to 24 min.", "Our DFT code, r²SCAN relaxation, 2 runs (spin-polarised): 2.5 min (19 atoms, 81 k-points, 8 steps) and 21 min (76 atoms, 48 k-points, 4 steps) on 16 vCPUs (Intel Xeon).", "Our DFT code, r²SCAN single point with band energies, 3 runs (19 atoms, spin-polarised): from 16 s (54 k-points, bands at 14 k-points) to 1.7 min (192 k-points, bands at 90 k-points) on 16 vCPUs, summing to 3.4 min.", "Our DFT code, r²SCAN+SOC single point with band energies, 2 runs (19 atoms, 54 k-points): 5.8 min (bands at 14 k-points) and 11 min (with a search for the band edges over many further k-points) on 16 vCPUs (Intel Xeon).", "Together these used 18 vCPU-hours."]}}